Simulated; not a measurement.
{"formula": "TiTeSe4", "space_group": "P2/m", "property": "refractive index and optical absorption", "method": {"name": "r²SCAN+rVV10 by independent particles, moved to HSE06's gap, without excitons, local fields, phonons or spin–orbit coupling", "program": "dft", "known_error": "In our tests on 54 crystals with direct gaps over 1.2 eV, it missed the refractive index measured below the gap by 3% on average, while Abbe numbers were about a quarter too high, and absorption near the edge was often only half the measured."}, "notes": ["Coordinates of k are in the reciprocal axes of the conventional cell."], "caution": "Some of these results are doubtful; see the notes after them.", "structure": {"cell": {"a": 6.051, "b": 3.739, "c": 6.671, "beta": 91.21}, "sites": [["Ti", "1a", 0, 0, 0], ["Te", "1f", 0, 0.5, 0.5], ["Se", "2m", 0.2588, 0, 0.3105], ["Se", "2n", 0.246, 0.5, 0.8522]], "relaxed_in": "r²SCAN+rVV10", "starting_structure": "a calculated one from the Alexandria database"}, "values": {"refractive_index_at_long_wavelengths": 4.59, "electronic_permittivity": 21.0, "refractive_index_at_589_nm": 2.91, "refractive_index_at_589_nm_by_polarisation": {"along c": 2.54, "along b": 2.79, "along a": 3.91}, "birefringence_at_long_wavelengths": 2.072, "birefringence_at_589_nm": 1.378, "abbe_number": null, "onset_of_direct_absorption_at_1_per_μm_eV": 0.78, "onset_above_band_gap_eV": 0.25, "onset_of_direct_absorption_at_10_per_μm_eV": 1.05, "direct_absorption_at_589_nm_per_μm": 34, "efficiency_of_an_ideal_solar_cell_0.5_μm_thick_by_direct_absorption_percent": 14.0}, "ground_state": {"method": "r²SCAN+rVV10", "program": "dft", "energy_above_hull_meV_per_atom": 27, "magnetic_order": "none"}, "notes_on_the_results": {"notes": ["Every transition is moved up by 0.37 eV, which makes the least direct gap 0.65 eV, as in HSE06. The band gap in HSE06 is 0.53 eV, and without phonons nothing is absorbed between the two.", "The transition across r²SCAN+rVV10's least direct gap, at the zone-boundary point k = (0, 0, 0.5), is weak: its Kane energy 2|p|²/m is 0.32 eV, as a mean over polarisations. The first transition at that point whose mean Kane energy is 1 eV or more lies 0.24 eV higher.", "Some polarisation reaches 1 per μm at 0.75 eV, and at 1.05 eV all of them do, a spread of 0.29 eV. The first polarisation lies at 9° from c and the last along a, 81° apart.", "Up to 8 eV, the mean ε₂, smoothed by 0.1 eV, has peaks of 28 at 1.6 eV and 18 at 4.0 eV.", "Light of 589 nm lies above the direct gap, so the index there is the real part of a complex one, which we haven't tested and which can change fast with the wavelength. The mean index rises by 0.6191 from 656 to 486 nm, for an Abbe number of 3.1, which doesn't count, since the crystal absorbs at or near those wavelengths.", "Sunlight (AM1.5G) offers 65.7 mA/cm² above the band gap of 0.53 eV, of which a film 500 nm thick on a mirror, with no reflection at its front, absorbs 56.9 by direct transitions. With only the radiative loss of a perfect absorber with that gap, a film's efficiency would be 14.0%. That is as uncertain as the absorption near the edge.", "The shift exceeds the gap that it corrects, so the strength of the absorption near the edge is uncertain. Local fields would lower the index and the absorption most for light polarised perpendicular to its layers. In our tests on four layered semiconductors, that index less the one within the layers was 0.2 to 0.6 too high, so a large birefringence may be half the real one, and a small one many times too small or of the wrong sign. If p, d or f levels of Te form a band edge, spin–orbit coupling mixes them, which can brighten a weak or forbidden transition, though not one that parity forbids, and can shrink the spread between polarisations.", "Spin–orbit coupling, which is left out, narrows the least direct gap by 0.06 eV, and may move the onsets by as much.", "The onsets share the error of HSE06's gap. In our tests on 27 semiconductors to which it gave under 1 eV, HSE06 missed the measured gap by 0.2 eV on average.", "The remaining notes are on the crystal's structure and ground state.", "In r²SCAN+rVV10, a gap as narrow as this crystal's is often half the real one, or less."]}, "run_times": {"this_property": ["HSE06 single point with band energies, 2 runs (6 atoms, 96 k-points): 15 s (bands at 8 k-points) and 17 s (bands at 5 k-points) on 16 vCPUs (AMD EPYC).", "HSE06 single point (6 atoms, 96 k-points): 17 s on 16 vCPUs (AMD EPYC).", "r²SCAN+rVV10 single point with independent-particle optics (6 atoms, 216 k-points, 80 bands, k·p interpolation between the k-points): 44 s on 4 vCPUs (AMD EPYC).", "r²SCAN+rVV10 single point with independent-particle optics (6 atoms, 216 k-points, 1 k-point for the optics, 14 empty bands): 23 s on 4 vCPUs (AMD EPYC).", "Together these used 18 vCPU-minutes."]}}